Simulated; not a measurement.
{"formula": "CdZnO2", "space_group": "Pmn2_1", "property": "Bader charges", "method": {"name": "r²SCAN, with Bader's analysis of the density", "program": "our DFT code", "known_error": "In our tests on over 100 crystals, our DFT code's and VASP's mean charges of an element differed by 0.01 e in the median, and by about 0.3 e at most, in perchlorates, where our DFT code's match a calculation with all the electrons."}, "notes": ["A Bader charge is not an oxidation state: in a salt it's usually smaller, and in an alloy it also counts how the atoms share the space.", "Our own script averages the atoms' charges, and gives any maximum of the density on a bond between two like atoms of a non-metal or metalloid to those atoms.", "The remaining notes are on the crystal's structure and ground state.", "The gap of an oxide of Zn, Cd, In or tetravalent Sn in r²SCAN is often half the real one."], "caution": "The crystal's structure or ground state is in some doubt; see the notes after the results.", "structure": {"cell": {"a": 3.366, "b": 6.925, "c": 4.734}, "sites": [["Cd", "2a", 0, 0.1399, 0], ["Zn", "2a", 0, 0.6143, 0.0076], ["O", "2a", 0, 0.3991, 0.7321], ["O", "2a", 0, 0.8571, 0.7968]], "relaxed_in": "r²SCAN", "starting_structure": "a calculated one from the Alexandria database"}, "values": {"mean_charges_e": {"Cd": 1.2, "Zn": 1.27, "O": -1.24}, "mean_basin_volumes_Å3": {"Cd": 16.7, "Zn": 10.8, "O": 13.8}}, "ground_state": {"method": "r²SCAN", "program": "our DFT code", "energy_above_hull_meV_per_atom": 66, "magnetic_order": "none"}, "notes_on_the_results": {"notes": ["The remaining notes are on the crystal's structure and ground state.", "Another structure of this formula, one from Alexandria in space group Pna2_1, lies 25 meV per atom below the crystal."]}, "run_times": {"this_property": ["Our DFT code, r²SCAN single point with Bader charges (8 atoms, 336 k-points): 16 s on 4 vCPUs (AMD EPYC)."]}}